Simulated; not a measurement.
{"formula": "BaSi4O9", "space_group": "P-6c2", "property": "band gap under pressure", "method": {"name": "r²SCAN, from cells of slightly less and more volume with the shape and atoms relaxed, at 0 K", "program": "dft", "known_error": "In our tests of r²SCAN on nine mostly stiff crystals without moments, the gap's dE/d ln V was on average 1.0 eV from the measured one and its dE/dP 7 meV per GPa, though a soft crystal's error per GPa can be many times that."}, "notes": ["The remaining notes are on the crystal's structure and ground state.", "The gap in r²SCAN is typically 20 to 30% too narrow, by our tests."], "values": {"gap_slope_with_pressure_meV_per_GPa": 41.1, "gap_slope_with_log_volume_eV": -6.02, "least_direct_gap_slope_with_log_volume_eV": -6.33, "hydrostatic_bulk_modulus_GPa": 146}, "structure": {"cell": {"a": 6.511, "c": 9.376}, "sites": [["Ba", "2a", 0, 0, 0], ["Si", "2c", "1/3", "2/3", 0], ["Si", "6k", 0.4544, 0.0328, 0.25], ["O", "6k", 0.4024, 0.2567, 0.25], ["O", "12l", 0.1103, 0.4395, 0.107]], "relaxed_in": "r²SCAN", "starting_structure": "a calculated one from the Materials Project"}, "ground_state": {"method": "r²SCAN", "program": "dft", "energy_above_hull_meV_per_atom": 9, "band_gap_eV": 5.05, "magnetic_order": "none"}, "notes_on_the_results": {"notes": ["With 2% less and more volume (steps of 0.02 in ln V), and the shape and atoms relaxed, the pressure changes by +3.05 and −2.80 GPa, which is a bulk modulus of 146 GPa. Each 1% of volume changes a by 0.38% and c by 0.24%.", "The r²SCAN gap changes by +119 meV when squeezed and by −122 meV when stretched, so dE/d ln V is −6.02 eV and dE/dP is 41.1 meV per GPa.", "The least direct gap changes by +125 meV when squeezed and by −128 meV when stretched, so its dE/d ln V is −6.33 eV and its dE/dP is 43.3 meV per GPa."]}, "run_times": {"this_property": ["r²SCAN relaxation in a fixed cell, 5 runs (28 atoms, 144 k-points): from 10 s (1 step) to 45 s (3 steps) on 16 vCPUs (AMD EPYC), summing to 2.5 min.", "r²SCAN single point with band energies, 3 runs (28 atoms, 48 k-points): from 9 s to 21 s (both of those: bands at 34 k-points) on 16 vCPUs (AMD EPYC), summing to 49 s.", "Together these used 53 vCPU-minutes."]}}